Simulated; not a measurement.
{"material": "amorphous Ge₂₂In₉Te₆₉", "family": "selector and phase-change alloys", "design": {"base": "Te", "second": "Ge", "second_percent": 22, "third": "In", "third_percent": 9, "fourth": null, "fourth_percent": 0}, "nominal_atomic_percent": {"Ge": 22.0, "In": 9.0, "Te": 69.0}, "method": "One cell of this glass, which learned potentials quenched from the melt and DFT then relaxed. One cell's values scatter about the glass's. The melts were cooled under a load, which was chosen to bring six trial glasses near their measured densities. So fast a quench leaves more disorder than a real glass has, and the composition may really crystallise or unmix. VASP then calculated the cells in r²SCAN+rVV10 at one k-point, without spin. A cell counts as relaxed if no force is over 0.15 eV/Å. A learned potential proposes how the ions follow a strain or a field, and directions in which it slides are pinned. That can leave one cell's modulus a fifth too high. The moduli are Voigt's averages, an upper bound. Neighbours are counted within 0.4 Å of the sum of their covalent radii but not across four-membered rings, and their means are over the atoms. The mean bond length averages each kind of bond's median. The formation energy is from the elements' crystals and molecules, whose runs had their own cutoff and k-meshes, with no correction. The electrons' responses are plain r²SCAN's. The spectrum is of independent electrons on a finer mesh, with the empty bands raised by HSE06's shift. Tauc's line is fitted where α is 100,000 to 400,000 per cm. The index is at 1550 nm, from that spectrum alone. The index leaves out the defects' absorption, below the Tauc gap or under 0.25 eV in r²SCAN. A nearly gapless cell's index can be a fifth from the others'.", "check_against_measurements": {"summary": "Against measurements on chalcogenide films and glasses, this method's mean error, and its root-mean-square error in a change, were: density 3% low and 4% (32 cases, and 1 with no value); Young's modulus 14% low and 20% (32 cases); index 7% high and 11% (18 cases); dielectric constant κ 4% high and 24% (8 cases, and 2 with no value); Tauc gap 22% low and 29% (27 cases). Over amorphous materials of all sorts, they were 1% high and 2% for 50 bond lengths, and 1% high and 13% for 53 coordination numbers. Between like materials the Tauc gap did no better than predicting no change. There were too few cases to judge dielectric constant κ. No formation energy or thermal conductivity was compared.", "properties": {"density": {"bar": "met", "least_change_taken_as_resolved": "10%"}, "Young's modulus": {"bar": "missed, with an error in a change of 20%, against a bar of 13% and 44% for predicting no change", "least_change_taken_as_resolved": "22%"}, "refractive index": {"bar": "missed, with an error in a change of 11%, against a bar of 3.5% and 22% for predicting no change", "least_change_taken_as_resolved": "13%"}, "mean bond length": {"bar": "missed, with an error in a change of 2.7% among films, against a bar of 2% and 22% for predicting no change", "least_change_taken_as_resolved": "4%"}, "mean coordination number": {"bar": "missed, with an error in a change of 13% (15% among films), against a bar of 10% and 69% for predicting no change", "least_change_taken_as_resolved": "17%"}}, "failed": {"Tauc gap, between like materials": "an error in a change of 29%, against a bar of 9% and 24% for predicting no change"}}, "atoms_in_the_cell": {"Ge": 22, "In": 8, "Te": 68}, "density_g_per_cm3": 5.7, "youngs_modulus_gpa": 27.17, "mean_coordination": 2.837, "mean_bond_length_angstrom": 2.781, "formation_energy_ev_per_atom": -0.015, "bulk_modulus_gpa": 21.403, "shear_modulus_gpa": 10.544, "failures": [], "structure_from_the_learned_potential": {"cubic_cell_side_angstrom": 14.75, "positions_angstrom": {"Ge": [[12.971, 5.556, 12.419], [9.251, 5.023, 10.644], [1.477, 5.298, 14.018], [8.368, 14.008, 3.706], [13.537, 2.033, 0.869], [14.258, 13.649, 3.973], [5.177, 5.984, 1.853], [10.079, 6.475, 6.769], [14.691, 11.144, 8.849], [7.383, 13.366, 6.187], [6.512, 6.177, 8.424], [0.51, 14.563, 7.364], [13.437, 0.365, 10.633], [0.689, 8.385, 11.618], [3.465, 13.459, 4.305], [3.493, 8.175, 13.881], [7.54, 11.791, 9.853], [0.708, 1.831, 14.038], [1.46, 2.122, 4.088], [8.854, 7.463, 2.633], [2.411, 0.306, 10.946], [7.597, 11.986, 0.475]], "In": [[10.652, 1.701, 12.591], [5.54, 9.706, 2.394], [12.405, 8.455, 9.502], [3.981, 13.048, 7.734], [14.091, 7.53, 6.075], [4.866, 1.297, 14.03], [12.229, 5.346, 3.687], [11.562, 13.162, 0.323]], "Te": [[0.947, 4.249, 6.354], [2.59, 5.689, 4.71], [11.193, 10.846, 2.811], [5.667, 9.909, 9.787], [8.691, 8.553, 12.116], [14.041, 7.44, 3.308], [10.509, 0.674, 6.753], [4.481, 4.538, 8.368], [4.915, 11.707, 12.422], [8.214, 4.701, 7.076], [0.982, 1.71, 9.23], [13.881, 11.591, 14.73], [14.033, 6.229, 10.008], [14.212, 7.276, 14.016], [2.124, 10.25, 13.332], [5.639, 0.05, 2.992], [2.375, 9.669, 4.815], [3.421, 0.702, 6.337], [14.041, 11.045, 2.649], [14.059, 1.369, 5.594], [1.079, 14.219, 13.043], [3.112, 6.36, 12.088], [4.893, 4.274, 5.633], [1.796, 7.181, 7.496], [6.147, 8.544, 7.351], [0.176, 3.502, 12.107], [9.784, 7.7, 9.048], [11.273, 13.776, 12.256], [12.921, 9.855, 7.076], [8.996, 1.894, 4.701], [7.079, 2.967, 0.051], [9.418, 1.357, 9.218], [2.771, 6.998, 1.365], [5.954, 9.04, 14.28], [2.795, 2.733, 0.578], [9.682, 4.943, 2.675], [6.281, 1.403, 5.854], [8.977, 14.252, 0.91], [5.426, 11.637, 5.798], [7.6, 12.657, 12.293], [12.376, 0.23, 2.421], [8.098, 2.668, 12.006], [9.912, 10.297, 14.037], [12.372, 5.172, 6.577], [11.1, 8.447, 0.972], [2.487, 12.61, 10.041], [2.088, 9.29, 9.265], [1.55, 14.546, 2.512], [3.059, 11.016, 2.479], [7.926, 11.081, 3.062], [11.834, 2.589, 10.064], [5.006, 13.451, 0.546], [1.4, 12.073, 6.088], [13.378, 10.399, 11.26], [11.07, 12.964, 4.839], [6.823, 6.287, 14.639], [11.441, 3.268, 14.727], [9.31, 11.351, 6.565], [5.4, 3.516, 2.524], [5.957, 7.389, 3.9], [10.053, 11.811, 9.173], [6.834, 6.198, 11.009], [10.305, 6.31, 12.879], [14.501, 3.797, 2.49], [12.95, 13.6, 8.431], [6.7, 14.009, 8.717], [4.696, 1.435, 11.25], [9.999, 8.287, 4.933]]}}, "structure_relaxed_by_dft": {"cubic_cell_side_angstrom": 14.829, "positions_angstrom": {"Ge": [[12.998, 5.581, 12.458], [9.315, 5.174, 10.673], [1.382, 5.283, 14.121], [8.288, 14.001, 3.397], [13.562, 2.069, 0.786], [14.245, 13.892, 4.053], [5.136, 5.848, 1.902], [10.155, 6.406, 6.921], [0.029, 11.29, 8.816], [7.475, 13.551, 6.256], [6.518, 6.297, 8.55], [0.514, 14.737, 7.493], [13.516, 0.57, 10.75], [0.751, 8.472, 11.744], [3.492, 13.431, 4.307], [3.506, 8.076, 14.074], [7.524, 11.951, 9.996], [0.689, 1.801, 14.074], [1.526, 2.192, 4.011], [8.955, 7.278, 2.807], [2.325, 0.414, 10.933], [7.815, 11.81, 0.123]], "In": [[10.626, 1.88, 12.572], [5.652, 9.74, 2.367], [12.659, 8.572, 9.429], [4.016, 13.021, 7.721], [14.135, 7.205, 5.861], [4.763, 1.172, 14.082], [12.149, 5.025, 3.63], [11.737, 13.254, 0.356]], "Te": [[1.066, 4.831, 5.66], [3.259, 6.487, 5.155], [11.266, 10.95, 2.936], [5.624, 10.083, 9.842], [8.795, 8.688, 12.26], [13.456, 7.45, 3.05], [10.43, 0.719, 6.597], [4.603, 4.507, 8.541], [4.773, 11.884, 12.451], [8.306, 4.693, 7.47], [1.017, 1.904, 9.201], [14.083, 11.675, 0.095], [14.208, 6.267, 9.921], [14.227, 7.289, 14.01], [2.226, 10.232, 13.446], [5.711, 14.756, 2.858], [2.37, 9.669, 5.054], [3.498, 0.66, 6.303], [14.162, 11.137, 2.775], [14.243, 1.537, 5.66], [1.003, 14.292, 13.006], [3.09, 6.279, 12.256], [4.983, 4.264, 5.802], [1.596, 7.093, 8.05], [6.178, 8.67, 7.435], [0.208, 3.518, 12.175], [10.015, 7.715, 9.173], [11.412, 14.04, 12.39], [13.219, 9.713, 6.916], [8.983, 1.934, 4.488], [7.017, 2.834, 0.043], [9.384, 1.29, 9.184], [2.746, 6.954, 1.535], [6.018, 8.824, 14.426], [2.773, 2.707, 0.57], [9.482, 4.647, 2.822], [6.226, 1.335, 5.761], [9.021, 14.188, 0.752], [5.58, 11.688, 5.777], [7.408, 13.074, 12.349], [12.381, 0.36, 2.394], [8.008, 2.718, 12.064], [10.187, 10.552, 13.966], [12.277, 4.91, 6.516], [11.263, 8.707, 1.079], [2.349, 12.8, 9.972], [2.252, 9.351, 9.45], [1.524, 14.609, 2.576], [3.012, 10.854, 2.628], [8.073, 11.095, 3.082], [11.738, 2.675, 9.972], [4.981, 13.353, 0.395], [1.442, 12.281, 6.091], [13.596, 10.487, 11.274], [11.419, 12.869, 5.34], [6.674, 5.937, 14.645], [11.607, 3.515, 14.628], [9.413, 11.398, 6.669], [5.389, 3.408, 2.673], [6.277, 7.326, 3.791], [10.055, 11.816, 9.339], [6.916, 6.387, 11.124], [10.295, 6.44, 13.054], [14.565, 3.77, 2.487], [13.105, 13.714, 8.625], [6.68, 14.146, 8.764], [4.656, 1.432, 11.299], [9.79, 8.246, 5.156]]}}, "run_times": ["melt and quench on a learned NEP in LAMMPS, and an anneal on PET-MAD-S 1.6, 6 runs (98 to 102 atoms): 950 to 1,117 s each on 4 vCPUs (AMD EPYC).", "r²SCAN+rVV10 relaxation in VASP, 6 runs (98 to 102 atoms): 732 to 1,749 s each on 16 vCPUs (AMD EPYC, Intel Xeon).", "r²SCAN response to a field in VASP, 4 runs (98 to 102 atoms): 2,904 to 11,103 s each on 16 vCPUs (AMD EPYC).", "r²SCAN+rVV10 force constants in VASP, 3 runs (98 to 102 atoms): 479 to 725 s each on 16 vCPUs (AMD EPYC, Intel Xeon).", "r²SCAN+rVV10 elastic constants in VASP, 6 runs (98 to 102 atoms): 1,163 to 2,009 s each on 16 vCPUs (AMD EPYC, Intel Xeon).", "HSE06 levels in VASP, 4 runs (98 to 102 atoms): 247 to 376 s each on 16 vCPUs (AMD EPYC).", "r²SCAN optical spectrum in VASP, 4 runs (98 to 102 atoms): 453 to 847 s each on 16 vCPUs (AMD EPYC)."]}